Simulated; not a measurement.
{"formula": "La2CuAu4Al3", "space_group": "P-4m2", "property": "electric field gradients and quadrupole couplings", "method": {"name": "r²SCAN", "program": "dft", "known_error": "These runs use's own PAW data, which differ from the ground state's."}, "notes": ["The gradients are for atoms at rest. Vzz is the tensor's principal value of largest size. A coupling is the size of eQVzz/h, for the isotope's tabulated quadrupole moment Q (Stone, IAEA, INDC(NDS)-0833, 2021). A site's number counts its element's sites in the structure's order.", "Spin–orbit coupling is left out, which can move the gradients at and beside Au. In our tests it moved some heavy elements' by next to nothing, and Bi's in Bi₂Se₃ by over half.", "At La, Cu, Al1 and Al2, a coarser mesh of k-points may change the gradient by up to a quarter, or by 0.04 × 10²¹ V/m² where it is small."], "caution": "Some of these results are doubtful; see the notes after them.", "values": {"sites": {"La": {"Vzz_1e21_V_per_m2": -5.1, "asymmetry": 0.23, "isotope": "139La", "quadrupole_coupling_size_MHz": 25.4, "highest_NQR_line_MHz": 5.41}, "Cu": {"Vzz_1e21_V_per_m2": 4.65, "asymmetry": 0.0, "isotope": "63Cu", "quadrupole_coupling_size_MHz": 24.7, "highest_NQR_line_MHz": 12.4}, "Au1": {"Vzz_1e21_V_per_m2": -7.51, "asymmetry": 0.0, "Vzz_axis": "along c", "isotope": "197Au", "quadrupole_coupling_size_MHz": 99.3, "highest_NQR_line_MHz": 49.7}, "Au2": {"Vzz_1e21_V_per_m2": -11.0, "asymmetry": 0.0, "Vzz_axis": "along c", "isotope": "197Au", "quadrupole_coupling_size_MHz": 146, "highest_NQR_line_MHz": 73.0}, "Au3": {"Vzz_1e21_V_per_m2": 17.3, "asymmetry": 0.85, "Vzz_axis": "at right angles to c", "isotope": "197Au", "quadrupole_coupling_size_MHz": 228, "highest_NQR_line_MHz": 127}, "Al1": {"Vzz_1e21_V_per_m2": -0.29, "asymmetry": 0.0, "isotope": "27Al", "quadrupole_coupling_size_MHz": 1.01, "highest_NQR_line_MHz": 0.303}, "Al2": {"Vzz_1e21_V_per_m2": -0.24, "asymmetry": 0.77, "isotope": "27Al", "quadrupole_coupling_size_MHz": 0.837, "highest_NQR_line_MHz": 0.23}}}, "structure": {"cell": {"a": 4.482, "c": 10.245}, "sites": [["La", "2g", 0, 0.5, 0.2424], ["Cu", "1a", 0, 0, 0], ["Au", "1c", 0.5, 0.5, 0.5], ["Au", "1d", 0, 0, 0.5], ["Au", "2g", 0, 0.5, 0.8736], ["Al", "1b", 0.5, 0.5, 0], ["Al", "2g", 0, 0.5, 0.6279]], "relaxed_in": "r²SCAN", "starting_structure": "a calculated one from the Alexandria database"}, "ground_state": {"method": "r²SCAN", "program": "dft", "energy_above_hull_meV_per_atom": 41, "magnetic_order": "none"}, "notes_on_the_results": {"notes": ["At Au1, a coarser mesh of k-points changes the gradient by 9%.", "At Au2, a coarser mesh of k-points changes the gradient by 7%.", "By Löwdin's projections in the DFT code, Au1's d orbitals hold 9.59 electrons, and dxy + dx²−y² − (dxz + dyz)/2 − dz² is +0.01, with z along the axis of Vzz; Au2's d orbitals hold 9.59 electrons, and dxy + dx²−y² − (dxz + dyz)/2 − dz² is +0.02, with z along the axis of Vzz; Au3's d orbitals hold 9.58 electrons, and dxy + dx²−y² − (dxz + dyz)/2 − dz² is −0.04, with z along the axis of Vzz. These counts move charge from anions to cations, so they compare only between sites with like neighbours, and to about 0.03 electron. A positive imbalance makes Vzz more positive, but uneven p orbitals, which aren't counted, often outweigh it.", "The gradient at Au1, Au2 and Au3 is less sure than the known error says. Those of linear gold(I) were 11 to 38% too small, and those of square-planar gold(III) up to 1.9 mm/s off, most of all where the measured one is near zero.", "Where the asymmetry is near 1, Vzz's sign and axis say little."]}, "run_times": {"this_property": ["r²SCAN single point with electric field gradients (10 atoms, 1,960 k-points): 2.7 min on 4 vCPUs (Intel Xeon).", "r²SCAN single point with electric field gradients on a coarser k-mesh as a check (10 atoms, 968 k-points): 42 s on 4 vCPUs (Intel Xeon).", "r²SCAN single point (10 atoms, 432 k-points): 41 s on 4 vCPUs (AMD EPYC).", "Together these used 16 vCPU-minutes."]}}